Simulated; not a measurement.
{"formula": "AgPtAsS2", "space_group": "Cmc2_1", "property": "surface energy and band edges", "of": {"face": "(1 0 0)", "termination": "AgPtAsS2, with AgPtAsS2 at 1.89 Å beneath it as cut"}, "method": {"name": "r²SCAN on a slab, with HSE06 for the band edges that are marked so", "program": "dft", "known_error": "In our tests on ten faces, ionisation energies were on average 0.4 eV off in HSE06 and 0.8 in r²SCAN, and up to 1.1 and 1.7 too low (MgO), and seven faces' affinities 0.3 and 0.4 eV off on average, and up to 0.9 and 1.2; the surface energy is untested."}, "notes": ["The cut breaks 3.9 Ag–S (2.62 Å), 3.9 Pt–As (2.47 Å) and 3.9 Pt–S (2.47 Å) bonds per nm², for the two new faces together.", "The slab is bare and stoichiometric. A learned potential (PET-OMat) chose its cut and starting positions, from which r²SCAN relaxed it, with its middle held. A reconstruction may have been missed.", "The values leave out spin–orbit coupling.", "The remaining notes are on the crystal's structure and ground state.", "r²SCAN puts Cu's and Ag's filled d levels too high, so such a compound's gap is typically 0.6 to 1.1 eV too narrow, and can close."], "caution": "Some of these results are doubtful; see the notes after them.", "values": {"surface_energy_J_per_m2": 0.83, "ionisation_energy_eV": 5.53, "electron_affinity_eV": 5.29, "ionisation_energy_hse06_eV": 5.84, "electron_affinity_hse06_eV": 5.13, "gap_at_face_eV": 0.24, "tensile_surface_stress_averaged_over_directions_N_per_m": 0.9, "outer_atoms_move_out_from_slab_middle_A": {"Ag": -0.42, "Pt": -0.46, "As": 0.05, "S": {"least": 0.0, "greatest": 0.51}}}, "structure": {"cell": {"a": 3.789, "b": 17.255, "c": 5.93}, "sites": [["Ag", "4a", 0, 0.0373, 0], ["Pt", "4a", 0, 0.316, 0.0099], ["As", "4a", 0, 0.2676, 0.4019], ["S", "4a", 0, 0.0989, 0.6107], ["S", "4a", 0, 0.3695, 0.6374]], "relaxed_in": "r²SCAN", "starting_structure": "a calculated one, made by putting other elements into a structure from the Materials Project or the Crystallography Open Database and relaxing it with the learned potential PET-OMat", "slab": {"atoms": 90, "thickness_A": 17.1, "surface_cell": {"a": 5.93, "b": 17.25, "gamma": 90.0}}}, "ground_state": {"method": "r²SCAN", "program": "dft", "energy_above_hull_meV_per_atom": 0, "magnetic_order": "none"}, "notes_on_the_results": {"notes": ["Relaxing moves Ag atoms by up to 1.0 Å, so the values are of a face that has rearranged, and may no longer end as it was cut.", "The surface stress isn't converged with thickness: a thinner slab gives 0.3 N/m."]}, "run_times": {"this_property": ["The learned potential PET-OMat, first guess at the structure, which DFT may not use (10 atoms): 9 s on 4 vCPUs (AMD EPYC).", "The learned potential PET-OMat, screening and relaxations of candidate slabs, 3 runs (at most 128 atoms): from 77 s (1 face) to 6.0 min (13 faces) on 16 vCPUs (AMD EPYC), summing to 8.6 min.", "r²SCAN relaxation in a fixed cell (20 atoms, 24 k-points, cell with vacuum, 5 steps): 50 s on 4 vCPUs (Intel Xeon 6975P-C).", "r²SCAN single point, 2 runs: 15 s (10 atoms, 160 k-points) and 30 s (20 atoms, 40 k-points, cell with vacuum) on 4 vCPUs.", "r²SCAN relaxation in a fixed cell, 6 runs (cell with vacuum): from 32 s (30 atoms, 24 k-points, 5 steps) to 2.6 min (30 atoms, 50 k-points, 6 steps) on 16 vCPUs, summing to 8.0 min.", "r²SCAN single point, 10 runs: from 8 s (10 atoms, 180 k-points) to 3.5 min (40 atoms, 105 k-points, cell with vacuum) on 16 vCPUs, summing to 10 min.", "r²SCAN single point, 3 runs: from 25 s (20 atoms, 15 k-points, cell with vacuum) to 37 s (60 atoms, 3 k-points, cell with vacuum) on 4 vCPUs (Intel Xeon), summing to 90 s.", "r²SCAN single point with band energies, 2 runs (cell with vacuum): 78 s (30 atoms, 40 k-points, bands at 33 k-points) and 3.9 min (90 atoms, 10 k-points, bands at 18 k-points) on 16 vCPUs (Intel Xeon).", "r²SCAN single point with band energies (10 atoms, 135 k-points, bands at 1 k-point): 14 s on 4 vCPUs (Intel Xeon).", "HSE06 single point with band energies (10 atoms, 135 k-points, bands at 6 k-points): 49 s on 16 vCPUs (Intel Xeon).", "HSE06 single point (10 atoms, 135 k-points): 2.5 min on 16 vCPUs (AMD EPYC).", "HSE06 single point, 3 runs (cell with vacuum): from 32 s (20 atoms, 15 k-points) to 4.0 min (30 atoms, 18 k-points) on 16 vCPUs (Intel Xeon), summing to 7.1 min.", "Together these used 12 vCPU-hours.", "These runs were for 3 cuts of its faces together."]}}